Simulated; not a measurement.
{"formula": "HfMnGe", "space_group": "P-62m", "property": "Bader charges", "method": {"name": "r²SCAN, with Bader's analysis of the density", "program": "our DFT code", "known_error": "In our tests on over 100 crystals, our DFT code's and VASP's mean charges of an element differed by 0.01 e in the median, and by about 0.3 e at most, in perchlorates, where our DFT code's match a calculation with all the electrons."}, "notes": ["Sites are numbered by element in the order of the structure's list, and are given only where an element's atoms differ by 0.05 e or more.", "A Bader charge is not an oxidation state: in a salt it's usually smaller, and in an alloy it also counts how the atoms share the space.", "Our own script averages the atoms' charges, and gives any maximum of the density on a bond between two like atoms of a non-metal or metalloid to those atoms.", "Electrons between the atoms, as in an electride, count as an atom's unless the density has a maximum there.", "The values leave out spin–orbit coupling.", "The remaining notes are on the crystal's structure and ground state.", "r²SCAN can give a metal moments that are too large, or that the real one lacks, and can choose the wrong order.", "r²SCAN's large moments on Mn made several metals' volumes over 5% too large in our tests."], "values": {"mean_charges_e": {"Hf": 1.43, "Mn": 0.15, "Ge": -1.58}, "charges_of_unlike_sites_e": {"Ge1": -1.36, "Ge2": -1.69}, "mean_basin_volumes_Å3": {"Hf": 14.9, "Mn": 13.9, "Ge": 20.9}}, "structure": {"cell": {"a": 6.756, "c": 3.771}, "sites": [["Hf", "3f", 0.4121, 0, 0], ["Mn", "3g", 0.7521, 0, 0.5], ["Ge", "1a", 0, 0, 0], ["Ge", "2d", "1/3", "2/3", 0.5]], "relaxed_in": "r²SCAN", "starting_structure": "a calculated one from the Materials Project"}, "ground_state": {"method": "r²SCAN", "program": "our DFT code", "energy_above_hull_meV_per_atom": 0, "magnetic_order": "ferromagnetic"}, "run_times": {"this_property": ["Our DFT code, r²SCAN single point with Bader charges (9 atoms, 832 k-points, spin-polarised): 2.0 min on 4 vCPUs (AMD EPYC)."]}}